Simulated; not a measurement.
{"material": "amorphous La₆₀Si₄₀ oxide", "family": "silicate, aluminate and oxynitride glasses", "design": {"Al": 0, "Mg": 0, "Sr": 0, "La": 60, "Y": 0, "Sc": 0, "Ta": 0, "Ti": 0, "nitrogen": 0}, "nominal_atomic_percent": {"La": 22.22, "Si": 14.81, "O": 62.96}, "method": "A learned potential (a NEP fitted to r²SCAN) cooled 16 melts of about 398 atoms from 3600 K at 7 K/ps in LAMMPS. Anions were kept from pairing in the melts, and any percentage of N in the name is of the anions. The densities and neighbours are the potential's, at 300 K, over the 16 that stayed amorphous. The mean coordination counts the anions around a cation, which lie within 3.2 Å of La and 2.1 Å of Si. The neighbours are counted in the same way. The rest are means over small cells, which the potential quenched faster. r²SCAN in the DFT code relaxed the atoms without spin, in a cell whose volume the potential had set, and HSE06 was run on the result. A gap lies between a cell's highest filled and lowest empty levels at Γ, so tail and defect states count. The formation energy is from the elements' crystals and O₂ and N₂ molecules, with no correction. The quench is many orders of magnitude faster than any real melt's, and the glass has no hydrogen or pores, so a deposited film may be denser or lighter. This composition may crystallise or unmix when it is really melted.", "check_against_measurements": {"summary": "This method's density was compared with 56 measurements on bulk silicate, aluminate and oxynitride glasses, of which 23 were new after the potential's last refit. It was 4% low on average and 11% low at worst, in the only glass with Ta, and a change between two glasses was off by 3.7% (root mean square). Only one glass had Ti, and every one with nitrogen also had Mg, Sr, Sc, Y or La. The number density is the same quantity over the known mean mass, so it has the same errors. No deposited film was compared, and nor was any gap, formation energy or coordination number.", "properties": {"density": {"bar": "met", "least_change_taken_as_resolved": "8%"}, "number density": {"bar": "met", "least_change_taken_as_resolved": "8%"}}}, "density_g_per_cm3": {"mean": 4.97, "standard_error": 0.009}, "atoms_per_nm3": {"mean": 66.368, "standard_error": 0.125}, "mean_coordination": {"mean": 5.977, "standard_error": 0.011}, "formation_energy_ev_per_atom": {"mean": -3.429, "standard_error": 0.005}, "r2scan_gap_ev": {"mean": 4.401, "standard_error": 0.109}, "hse06_gap_ev": {"mean": 5.558, "standard_error": 0.088}, "each_glass_density_g_per_cm3": [4.971, 4.962, 5.046, 4.959, 4.897, 4.95, 4.975, 4.938, 4.952, 4.959, 5.026, 4.955, 4.996, 4.946, 4.996, 4.998], "neighbours": {"La": {"O": {"number": 7.295, "distance_angstrom": 2.569}}, "Si": {"O": {"number": 4.0, "distance_angstrom": 1.638}}}, "small_cells": {"asked": 6, "relaxed": 6, "with_hse06": 6, "whose_relaxation_ended_early": 0, "with_crystalline_order": 0}, "run_times": ["a learned potential's quench at 7 K/ps in LAMMPS, 4 melts to a run, 4 runs (397 to 402 atoms): 2,289 to 2,707 s each on 4 vCPUs (Intel Xeon).", "a learned potential's quench of 6 small cells in LAMMPS (81 atoms): 216 s on 4 vCPUs (AMD EPYC).", "r²SCAN relaxation, 6 runs (81 atoms): 46 to 167 s each on 16 vCPUs (AMD EPYC, Intel Xeon).", "r²SCAN single point, 6 runs (81 atoms): 10 to 16 s each on 16 vCPUs (AMD EPYC, Intel Xeon).", "HSE06 single point, 6 runs (81 atoms): 19 to 30 s each on 16 vCPUs (AMD EPYC, Intel Xeon)."]}